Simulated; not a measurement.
{"formula": "CaAcReO6", "space_group": "P312", "property": "effective masses", "method": {"name": "r²SCAN without spin–orbit coupling or phonons, as the bare bands' conductivity masses, averaged over each edge's carriers at 300 K", "program": "The DFT code and BoltzTraP2 26.3.1", "known_error": "In our tests against HSE06 with spin–orbit coupling, r²SCAN's mean masses were 8% off for the electrons of 12 semiconductors and 13% off for the holes of nine, which were mostly too light."}, "notes": ["A carrier's mass is the harmonic mean over directions.", "The distance to the next band is the least at one k-point, among the states within 0.1 eV of the edge.", "Spin–orbit coupling on its heavy atoms can change the masses markedly.", "The remaining notes are on the crystal's structure and ground state.", "The gap in r²SCAN is typically 20 to 30% too narrow, by our tests."], "structure": {"cell": {"a": 5.56, "c": 5.141}, "sites": [["Ca", "1a", 0, 0, 0], ["Ac", "1d", "1/3", "2/3", 0.5], ["Re", "1e", "2/3", "1/3", 0], ["O", "6l", 0.3878, 0.058, 0.7909]], "relaxed_in": "r²SCAN", "starting_structure": "a calculated one from the Alexandria database"}, "values": {"electron_mass_mₑ": 1.7, "electron_masses_by_direction_mₑ": {"in the ab plane": 2.3, "along c": 1.1}, "electron_density_of_states_mass_mₑ": 1.6, "effective_density_of_conduction_states_at_300_K_per_cm3": 5.2e+19, "conduction_bottom_at": "Γ", "distance_to_the_next_conduction_band_eV": 0.3, "hole_mass_mₑ": 2.3, "hole_masses_by_direction_mₑ": {"in the ab plane": 2.4, "along c": 2.1}, "hole_density_of_states_mass_mₑ": 2.2, "effective_density_of_valence_states_at_300_K_per_cm3": 7.9e+19, "valence_top_at": "Γ", "distance_to_the_next_valence_band_eV": 0.17}, "ground_state": {"method": "r²SCAN", "program": "dft", "energy_above_hull_meV_per_atom": 50, "magnetic_order": "none"}, "run_times": {"this_property": ["r²SCAN single point with band energies, 2 runs (9 atoms, 80 k-points): 9 s (bands at 46 k-points) and 10 s (bands at 65 k-points) on 4 vCPUs (AMD EPYC).", "r²SCAN single point with band energies, 3 runs (9 atoms, 80 k-points): from 17 s (bands at 226 k-points) to 17 s (bands at 320 k-points) on 16 vCPUs (Intel Xeon), summing to 51 s.", "BoltzTraP2, band interpolation and Boltzmann transport (9 atoms, 6 bands, 309 irreducible k-points): 8 s on 4 vCPUs (AMD EPYC).", "Together these used 15 vCPU-minutes."]}}